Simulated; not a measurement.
{"formula": "BaMg2As2", "space_group": "P-3m1", "property": "electric field gradients and quadrupole couplings", "method": {"name": "r²SCAN+rVV10", "program": "dft", "known_error": "In our tests on 74 crystals, 83 quadrupole couplings of various elements lay typically 10% from the measured ones, and within 25% four times in five, though small ones can be far off."}, "notes": ["The gradients are for atoms at rest. Vzz is the tensor's principal value of largest size. A coupling is the size of eQVzz/h, for the isotope's tabulated quadrupole moment Q (Stone, IAEA, INDC(NDS)-0833, 2021).", "The remaining notes are on the crystal's structure and ground state.", "The gap in r²SCAN+rVV10 is typically 20 to 30% too narrow, by our tests."], "values": {"sites": {"Ba": {"Vzz_1e21_V_per_m2": -4.37, "asymmetry": 0.0, "isotope": "137Ba", "quadrupole_coupling_size_MHz": 24.9, "highest_NQR_line_MHz": 12.5}, "Mg": {"Vzz_1e21_V_per_m2": 0.038, "asymmetry": 0.0, "isotope": "25Mg", "quadrupole_coupling_size_MHz": 0.181, "highest_NQR_line_MHz": 0.054}, "As": {"Vzz_1e21_V_per_m2": -0.46, "asymmetry": 0.0, "Vzz_axis": "along c (towards a neighbouring Mg)", "isotope": "75As", "quadrupole_coupling_size_MHz": 3.45, "highest_NQR_line_MHz": 1.72}}}, "structure": {"cell": {"a": 4.47, "c": 7.723}, "sites": [["Ba", "1a", 0, 0, 0], ["Mg", "2d", "1/3", "2/3", 0.3772], ["As", "2d", "1/3", "2/3", 0.7265]], "relaxed_in": "r²SCAN+rVV10", "starting_structure": "a calculated one from the Materials Project"}, "ground_state": {"method": "r²SCAN+rVV10", "program": "dft", "energy_above_hull_meV_per_atom": 0, "magnetic_order": "none"}, "notes_on_the_results": {"notes": ["By Löwdin's projections, As's p orbital along the axis of Vzz holds 1.55 electrons, and the two across it 1.56 each on average. These counts move charge from anions to cations, so they compare only between sites with like neighbours, and to about 0.03 electron. So small an imbalance says little about the gradient."]}, "run_times": {"this_property": ["r²SCAN+rVV10 single point with electric field gradients (5 atoms, 375 k-points): 4 s on 4 vCPUs (AMD EPYC).", "r²SCAN+rVV10 single point (5 atoms, 375 k-points): 9 s on 4 vCPUs (Intel Xeon).", "Together these used 52 vCPU-seconds."]}}